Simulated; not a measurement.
{"formula": "Ag5AuF6", "space_group": "C2/m", "property": "effective masses", "method": {"name": "r²SCAN without spin–orbit coupling or phonons, as the bare bands' conductivity masses, averaged over each edge's carriers at 300 K", "program": "The DFT code and BoltzTraP2 26.3.1"}, "notes": ["A carrier's mass is the harmonic mean over directions.", "The distance to the next band is the least at one k-point, among the states within 0.1 eV of the edge.", "Coordinates of k are in the reciprocal axes of the conventional cell.", "The remaining notes are on the crystal's structure and ground state.", "r²SCAN puts Cu's and Ag's filled d levels too high, so such a compound's gap is typically 1 to 2 eV too narrow, and can close."], "caution": "Some of these results are doubtful; see the notes after them.", "values": {"electron_mass_mₑ": 1.1, "electron_masses_by_direction_mₑ": {"at 16° from a": 0.73, "along b": 1.2, "at 16° from the normal to the ab plane": 2.3}, "electron_density_of_states_mass_mₑ": 1.3, "effective_density_of_conduction_states_at_300_K_per_cm3": 3.9e+19, "conduction_bottom_at": "Γ", "distance_to_the_next_conduction_band_eV": 2.47, "hole_mass_mₑ": 1.9, "hole_masses_by_direction_mₑ": {"at 5° from [10−1]": 1.4, "along b": 1.5, "at 2° from [101]": 5.9}, "hole_density_of_states_mass_mₑ": 3.7, "effective_density_of_valence_states_at_300_K_per_cm3": 1.8e+20, "valence_top_at": "zone-boundary point k = (0.5, 0.5, −0.5)", "distance_to_the_next_valence_band_eV": 0.14}, "structure": {"cell": {"a": 6.181, "b": 10.077, "c": 5.788, "beta": 95.71}, "sites": [["Ag", "2a", 0, 0, 0], ["Ag", "4g", 0, 0.3627, 0], ["Ag", "4h", 0, 0.2139, 0.5], ["Au", "2d", 0, 0.5, 0.5], ["F", "4i", 0.2139, 0, 0.6352], ["F", "8j", 0.1969, 0.1761, 0.194]], "relaxed_in": "r²SCAN", "starting_structure": "a calculated one from the Alexandria database"}, "ground_state": {"method": "r²SCAN", "program": "dft", "energy_above_hull_meV_per_atom": 44, "magnetic_order": "none"}, "notes_on_the_results": {"notes": ["The gap of these bands, 0.69 eV, is well under HSE06's with spin–orbit coupling, 1.76, so their edges may be other states than the real ones, or have other shapes."], "on_the_method": {"known_error": "These bands' gap is far from HSE06's, which our tests don't cover, and a light band's mass can then be off by a factor of two or more."}}, "run_times": {"this_property": ["r²SCAN single point with band energies, 5 runs (12 atoms, 120 k-points): from 8 s (bands at 90 k-points) to 28 s (bands at 320 k-points) on 16 vCPUs (AMD EPYC), summing to 83 s.", "BoltzTraP2, band interpolation and Boltzmann transport (12 atoms, 4 bands, 607 irreducible k-points): 5 s on 4 vCPUs (AMD EPYC).", "Together these used 22 vCPU-minutes."]}}